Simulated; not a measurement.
{"formula": "EuZnSn", "space_group": "Pnma", "property": "magnetic ground state among collinear orders", "method": {"name": "r²SCAN", "program": "dft", "known_error": "On compounds whose moments are Eu's in our tests, it told rightly whether a magnet has a net moment or is an antiferromagnet in 40 of 65, gave a net moment to 25 of the 51 antiferromagnets, and gave moments to all 6 that have no magnetic order. Its competing phases and elements may have used one too. Put on one zero, their energies agreed within 0.13 meV per atom in nine of ten, but about one magnetic run in fifty ended in another state."}, "notes": ["The moments are spins alone, and a site's is that within a sphere whose radius is about 0.4 of its atom's shortest bond.", "The values with spin–orbit coupling rest on a further run, with no atom moved and the spins started along c. All the others leave it out.", "The polarisation is averaged over about 0.1 eV.", "Eu's filled 4f levels lie too high, and can add states of one spin at the Fermi level, so the polarisation may be far too large.", "A real form can lie above another if it is made at high pressure or temperature. DFT can also misrank two forms, as r²SCAN puts rutile above anatase, and hcp Co above bcc.", "r²SCAN puts Eu's filled 4f levels too high, which narrows the gap of a compound of divalent Eu or closes it, and its volume can be 5% too small.", "r²SCAN can choose the wrong magnetic order in a metal."], "caution": "Some of these results are doubtful; see the notes after them.", "values": {"magnetic_order": "ferromagnetic", "kind_of_order_is_decided_in_this_method": true, "net_moment_μB_per_formula_unit": 7.05, "magnetisation_T": 1.1, "site_moments_μB": {"Eu": 6.86, "Sn": -0.04}, "spin_polarisation_at_fermi_level_percent": 68, "with_spin_orbit": {"sizes_of_spin_moments_μB": {"Eu": 6.82}, "net_spin_moment_μB_per_formula_unit": 7.04}, "without_it_on_the_same_k_points": {"sizes_of_spin_moments_μB": {"Eu": 6.86}, "net_spin_moment_μB_per_formula_unit": 7.07}, "list_of_orders": [{"order": "parallel spins", "energy_meV_per_magnetic_atom": 0}, {"order": "spins opposed in none of the Eu–Eu pairs at 3.94 Å, half at 4.18 Å and none at 4.74 Å", "energy_meV_per_magnetic_atom": 11.5}, {"order": "spins opposed in none of the Eu–Eu pairs at 3.94 Å, half at 4.18 Å and all at 4.74 Å", "energy_meV_per_magnetic_atom": 13.2}, {"order": "spins opposed in half of the Eu–Eu pairs at 3.94 Å, none at 4.18 Å and none at 4.74 Å", "energy_meV_per_magnetic_atom": 16.7}, {"order": "spins opposed in all of the Eu–Eu pairs at 3.94 Å, half at 4.18 Å and all at 4.74 Å", "energy_meV_per_magnetic_atom": 22}]}, "structure": {"cell": {"a": 7.793, "b": 4.737, "c": 8.072}, "sites": [["Eu", "4c", 0.0031, 0.25, 0.2136], ["Zn", "4c", 0.3203, 0.25, 0.9168], ["Sn", "4c", 0.2113, 0.25, 0.5904]], "relaxed_in": "r²SCAN", "starting_structure": "a calculated one from the Materials Project"}, "measured": ["The measured magnetic order is antiferromagnetic, by magnetic susceptibility, at low temperature (Ernet et al., Journal of Materials Chemistry, 1997).", "A real order can be non-collinear, or repeat over a longer distance than any of the few arrangements that are calculated."], "ground_state": {"method": "r²SCAN", "program": "dft", "energy_above_hull_meV_per_atom": 8}, "notes_on_the_results": {"notes": ["By their coarse meshes of k-points, the list's energies can be several meV off.", "The crystal lies 8 meV per atom above another structure of this formula, one built by analogy with a form of CaZnSn, in space group P6_3mc.", "This is the lowest state found from ten collinear starts. The list's distances and energies, per Eu, are from rougher runs with fewer k-points, on the structure relaxed from parallel spins. With the two compared states relaxed and with the full k-points, the best other state of short period lies 14.0 meV per Eu higher. An order that turns over less often, as with two layers up and two down, lies closer to parallel spins, at +10.3 meV per Eu with the full k-points, but isn't counted as the best other state. At least one more order whose period is longer than the shortest in its direction lies closer too, and isn't counted either. The list leaves out further states, from +20 up.", "Spin–orbit coupling takes the ground state's density of states at the Fermi level from 0.30 to 0.48 per eV per atom."]}}